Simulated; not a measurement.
{"formula": "Ti3FeAl3Si2", "space_group": "P-62m", "property": "Bader charges", "method": {"name": "r²SCAN, with Bader's analysis of the density", "program": "our DFT code", "known_error": "In our tests on over 100 crystals, our DFT code's and VASP's mean charges of an element differed by 0.01 e in the median, and by about 0.3 e at most, in perchlorates, where our DFT code's match a calculation with all the electrons."}, "notes": ["A Bader charge is not an oxidation state: in a salt it's usually smaller, and in an alloy it also counts how the atoms share the space.", "Our own script averages the atoms' charges, and gives any maximum of the density on a bond between two like atoms of a non-metal or metalloid to those atoms.", "Electrons between the atoms, as in an electride, count as an atom's unless the density has a maximum there.", "The remaining notes are on the crystal's structure and ground state.", "r²SCAN puts the magnetic metals Cr, Fe and Co too low in energy beside many of their compounds, so one that has been made can seem unstable, most of all where that element is among its competing phases.", "r²SCAN can give a metal moments that are too large, or that the real one lacks, and can choose the wrong order."], "values": {"mean_charges_e": {"Ti": 1.28, "Fe": -3.58, "Al": 1.59, "Si": -2.52}, "mean_basin_volumes_Å3": {"Ti": 11.0, "Fe": 25.6, "Al": 7.6, "Si": 25.6}}, "structure": {"cell": {"a": 6.407, "c": 3.725}, "sites": [["Ti", "3f", 0.3956, 0, 0], ["Fe", "1a", 0, 0, 0], ["Al", "3g", 0.7562, 0, 0.5], ["Si", "2d", "1/3", "2/3", 0.5]], "relaxed_in": "r²SCAN", "starting_structure": "a calculated one from the Alexandria database"}, "ground_state": {"method": "r²SCAN", "program": "our DFT code", "energy_above_hull_meV_per_atom": 105, "magnetic_order": "antiferromagnetic"}, "notes_on_the_results": {"notes": ["The remaining notes are on the crystal's structure and ground state.", "Against the structure on which the magnetic orders were first compared, the lowest one's relaxation shifts atoms by up to 0.05 Å."]}, "run_times": {"this_property": ["Our DFT code, r²SCAN single point with Bader charges (18 atoms, 448 k-points, spin-polarised): 34 s on 16 vCPUs (AMD EPYC)."]}}